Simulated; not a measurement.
{"formula": "UCm6O12", "space_group": "R-3", "property": "band gap", "method": {"name": "HSE06, without phonons or spin–orbit coupling", "program": "dft", "known_error": "We have no test on such magnets, and in our tests on four magnetic dioxides of actinides HSE06 missed the measured gap by 0.3 eV on average."}, "notes": ["HSE06's band edges were sought on its k-mesh, at points where the ground state's bands lie at or near their edges, and where its own levels pointed to a narrower gap. So a place that symmetry doesn't fix is usually taken from those bands, and is only rough.", "HSE06 with spin–orbit coupling isn't set up here for magnets.", "Spin–orbit coupling, which is left out, may change this gap.", "Coordinates of k are in the reciprocal axes of the conventional cell.", "The remaining notes are on the crystal's structure and ground state.", "Nearly all the compounds of Cm from which the hull is built are copies of like elements' compounds, so a missing competing phase is likelier than usual.", "The ground state's two gaps alone don't show whether spin–orbit coupling has inverted the bands.", "r²SCAN can choose the wrong magnetic order, or give one to a crystal that really has none."], "structure": {"cell": {"a": 10.239, "c": 9.678}, "sites": [["U", "3a", 0, 0, 0], ["Cm", "18f", 0.0424, 0.2539, 0.6436], ["O", "18f", 0.0347, 0.2221, 0.4], ["O", "18f", 0.0382, 0.1927, 0.8901]], "relaxed_in": "r²SCAN", "starting_structure": "a guess, made by putting other elements into another crystal's structure, with its cell estimated from like compounds, by learned potentials and a fit to DFT's volumes"}, "values": {"band_gap_eV": 2.61, "gap_type": "indirect", "valence_top_at": "near k = (0, 0, 0.49)", "conduction_bottom_at": "zone-boundary point k = (0, 1, 0.5)", "least_direct_gap_eV": 2.66, "least_direct_gap_at": "near k = (0, 0, 0.49)", "band_gap_with_spin_orbit_eV": null}, "ground_state": {"method": "r²SCAN", "program": "dft", "energy_above_hull_meV_per_atom": 0, "band_gap_eV": 0.84, "band_gap_with_spin_orbit_eV": 0.39, "magnetic_order": "antiferromagnetic"}, "run_times": {"this_property": ["HSE06 single point with band energies (19 atoms, 3×3×3 k-mesh, bands at 4 k-points, spin-polarised): 7.0 min on 16 vCPUs (Intel Xeon)."]}}